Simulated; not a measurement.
{"title": "Dissociative adsorption, on bare monoclinic WO₃(001): N₂H₄ dissociates at a bond to H", "sort": "dissociative adsorption", "process": "Steps of this sort occur in chemical vapour and atomic layer deposition. These molecules and this surface are one of many combinations that were calculated for comparison, and need not be a working process.", "equation": "N₂H₄ → NHNH₂* + H*", "notation": "A star marks what is bound to the surface.", "surface": "bare monoclinic WO₃(001)", "molecules": ["N₂H₄, hydrazine"], "series": [{"series": "on several surfaces: N₂H₄ dissociates at a bond to H", "what_changes": "the surface", "here": "bare monoclinic WO₃(001)"}, {"series": "on bare monoclinic WO₃(001): HY dissociates at a bond to H", "what_changes": "the molecule HY", "here": "N₂H₄"}], "method": {"slab": "The slab was cut from the bulk crystal, with 4 layers of octahedra, of which the lowest 2 are held. Half of the outer W keep their upright O. Its back is bare and relaxed. The cell has r²SCAN+rVV10's own lattice constants. The crystal's relaxed lattice is up to 2.5% from the measured one (Acta Cryst. B 25, 1420), and the slab's W planes lie 3 to 4% further apart than in that relaxed crystal. For this record DFT relaxed all but the 64 held atoms of the slab's 128 (W₃₂O₉₆), in a periodic cell of 10.42 by 10.42 Å at 90° (1.08 nm²) that is 30 Å high.", "dft": "Plane-wave PAW DFT in our DFT code, with a cutoff of 540 eV (around which the plane waves fade out), a 2×2 mesh of k-points shifted from Γ by 0.5 and 0.5 of a step, Gaussian smearing of 0.01 eV and a dipole correction. Each gas is one molecule in a box, at the same cutoff. Structures were converged on r²SCAN+rVV10's own forces, to 0.03 eV/Å unless a doubt says otherwise, by our optimiser, in which a learned potential only chooses the next point. Each energy is then a single point with a search for lower electronic states, magnetic ones included. The values in HSE06-D3(BJ), rev-vdW-DF2 and RPBE are such single points on r²SCAN+rVV10's structures, and not those methods' own minima or saddles. RPBE has no dispersion term, so can put a state that dispersion binds, as it does a large adsorbed molecule, far too high.", "search": "Paths were searched with the potential PET-MAD (PET-MAD-S 1.6, learned from r²SCAN without spin), with D3(BJ) added. From 5 choices of reacting atoms it relaxed 216 poses with the bonds half made, tried to climb from 32 of them to saddles, and drove the bonds from 20 other starts, and found 26 paths, repeats included. The choices were of these sorts: with the molecule's H brought to an O atom bonded to one W, and its N to a W atom bonded to five O; with the molecule's H brought to an O atom bonded to two W, and its N to a W atom bonded to five O, across the bond between those; with the molecule's H brought to an O atom bonded to two W, and its N to a W atom bonded to five O. A second learned potential made 175 further searches for saddles and relaxed 200 poses of the adsorbed gas. 6 of the lowest paths were then tried in DFT. The record gives one that runs downhill from the gas if there is one, and otherwise the lowest, preferring those without side reactions. Each saddle has a negative curvature in DFT, and was followed down on both sides. A lower path, or another reaction altogether, may exist. Any barrier between the gas and the path's start wasn't searched for in DFT.", "zero_point_terms": "They are harmonic, from the vibrations of 14 atoms at and around the reacting bonds, with all the others held. Each is for r²SCAN+rVV10's own states, and needn't suit a method whose value is between others.", "warnings": "The optimiser's points go through the program's interface for dynamics, which can warn of a trajectory's energy whenever the search jumps to an unrelated structure. A real change of electronic state at a given structure shows against its single point, and is then listed as a doubt."}, "known_errors": ["This sort of step missed our check against measurements. Against 2 measured activation energies of water's and methanol's sticking on Si(001), with zero-point terms added, r²SCAN+rVV10 was off by 0.45 eV on average (123% of their mean size), and too low in each. On the same structures the error was 0.27 eV (74%) in HSE06-D3(BJ), 0.33 eV (92%) in rev-vdW-DF2, 0.15 eV (40%) in RPBE. An apparent activation energy of sticking is only a rough measure of the saddle's energy from the gas. No precursor was checked.", "In 97 random steps of this kind, searched with one potential, a second search with twice the tries found a path more than 0.1 eV lower, or one with no barrier, in 16, where barriers averaged 0.9 eV. Three slower ones hadn't ended, and neither search can find a mechanism that wasn't among its routes.", "On our structures, mostly of non-metals, VASP's single points repeated 133 of r²SCAN+rVV10's barriers to 0.008 eV on average (1% of their mean size), and 159 reaction energies to 0.012 eV (1%). A finer k-mesh moved such values by under 0.01 eV on average (under 1%), and by 0.17 eV at most.", "Energies are electronic ones, extrapolated to no smearing, with no zero-point, thermal or entropy terms and no spin–orbit coupling. They hold for this slab and coverage, and the slab's size wasn't varied for this case."], "doubts": ["Some of these results are doubtful; see the notes after them."], "reacting_bonds": {"site_and_mechanism": "with the molecule's H brought to an O atom bonded to one W, and its N to a W atom bonded to five O", "bonds_to_form": ["H131–O127", "N129–W110"], "bonds_to_break": ["H131–N129"]}, "outcome": "One saddle was found on the path.", "values": [{"quantity": "barrier", "definition": "The energy of the saddle less that of the adsorbed complex. The path itself starts 0.10 eV above the latter, and no barrier between those two was calculated.", "eV": {"HSE06-D3(BJ)": 1.16, "rev-vdW-DF2": 1.0}, "zero_point_term_to_add_eV": {"r²SCAN+rVV10": -0.19}}, {"quantity": "saddle's energy from the gas", "definition": "The energy of the saddle less that of the reactants apart. It's negative where the saddle lies below the gas's level.", "eV": {"HSE06-D3(BJ)": -0.32, "rev-vdW-DF2": -0.5, "RPBE": 0.44}, "zero_point_term_to_add_eV": {"r²SCAN+rVV10": -0.08}}, {"quantity": "reverse barrier", "definition": "The energy of the saddle less that of the path's end.", "eV": {"r²SCAN+rVV10": 0.06, "HSE06-D3(BJ)": 0.02, "rev-vdW-DF2": 0.02, "RPBE": -0.03}, "agreement": "The slab's 3 methods with dispersion span 0.04 eV.", "zero_point_term_to_add_eV": {"r²SCAN+rVV10": -0.07}}, {"quantity": "largest rise", "definition": "Each method's own largest rise from one state to a later one, between the reactants and the products, among the states that it calculated. In r²SCAN+rVV10 it's from the adsorbed complex to the saddle.", "eV": {"HSE06-D3(BJ)": 1.16, "rev-vdW-DF2": 1.0, "RPBE": 1.07}, "zero_point_term_to_add_eV": {"r²SCAN+rVV10": -0.19}}, {"quantity": "adsorption energy", "definition": "The energy of the adsorbed complex less that of the reactants apart. It's negative where the gas binds, before it reacts. Only places near the reacting sites were searched.", "eV": {"r²SCAN+rVV10": -1.7, "HSE06-D3(BJ)": -1.48, "rev-vdW-DF2": -1.5, "RPBE": -0.6}, "agreement": "The slab's 3 methods with dispersion agree on the sign, and span 0.22 eV, or 13% of r²SCAN+rVV10's value. RPBE, without dispersion, has the same sign as r²SCAN+rVV10.", "zero_point_term_to_add_eV": {"r²SCAN+rVV10": 0.12}}, {"quantity": "reaction energy", "definition": "The energy of the path's end less that of the reactants apart. It's negative where the step releases energy. The product is the minimum in which this path ends, and may not be the lowest.", "eV": {"HSE06-D3(BJ)": -0.35, "rev-vdW-DF2": -0.51, "RPBE": 0.47}, "zero_point_term_to_add_eV": {"r²SCAN+rVV10": -0.01}}, {"quantity": "reaction energy to the lowest product found", "definition": "The same equation's energy, to the lowest product of a separate search over sites and conformers, which a learned potential proposed and DFT relaxed. No path to that product was calculated. This case's series take this value. Its route or site, before it relaxed: with the molecule's H brought to an O atom bonded to two W, and its N to a W atom bonded to five O, across the bond between those. In it O105 is bonded to H131, W115 and W107; W107 is bonded to O95, O121, O101, O123, O105 and N129; N129 is bonded to H132, N130 and W107; H131 is bonded to O105.", "eV": {"HSE06-D3(BJ)": -0.7, "rev-vdW-DF2": -0.78, "RPBE": 0.29}}], "rate_constants": {"about": "log₁₀ of rates in s⁻¹ over one saddle at one site, by harmonic transition-state theory. Each takes its method's energies, and r²SCAN+rVV10's quantum vibrations of the atoms that the zero-point terms cover, with those under 50 cm⁻¹ raised to that. The spread is that of the methods with dispersion. It isn't the whole error, since tunnelling, other paths, anharmonic motion and the other atoms' entropy are left out. None is given where a barrier is too low for the theory, or from a molecule that the method binds by under 3kT. They haven't been checked against measurements, and aren't rates of growth or etching.", "tables": [{"of": "From the gas over the saddle. It's for a free site and an ideal gas at 1 Torr, and holds while adsorbed molecules mostly desorb again. None is given where they would mostly fill the site.", "rates": [{"celsius": 400, "log10_per_second": {"r²SCAN+rVV10": null, "HSE06-D3(BJ)": 3.9, "rev-vdW-DF2": null, "RPBE": -1.8}}]}, {"of": "From the adsorbed complex over the saddle. The molecule can desorb instead, so this doesn't rank gases by how readily they react.", "rates": [{"celsius": 100, "log10_per_second": {"r²SCAN+rVV10": 0.5, "HSE06-D3(BJ)": -0.4, "rev-vdW-DF2": 1.7, "RPBE": 1.2}, "spread_in_decades": 2.1}, {"celsius": 200, "log10_per_second": {"r²SCAN+rVV10": 3.1, "HSE06-D3(BJ)": 2.4, "rev-vdW-DF2": 4.0, "RPBE": 3.7}, "spread_in_decades": 1.6}, {"celsius": 300, "log10_per_second": {"r²SCAN+rVV10": 4.8, "HSE06-D3(BJ)": 4.2, "rev-vdW-DF2": 5.6, "RPBE": 5.3}, "spread_in_decades": 1.4}, {"celsius": 400, "log10_per_second": {"r²SCAN+rVV10": 6.0, "HSE06-D3(BJ)": 5.5, "rev-vdW-DF2": 6.7, "RPBE": 6.4}, "spread_in_decades": 1.2}]}]}, "notes": ["HSE06-D3(BJ)'s values are less sure, since the program warned of the surface before the step, the saddle, the path's end and the adsorbed complex (dispersion reference change, gap may close)."], "states": {"about": "All of these are r²SCAN+rVV10's, unless a key names another method. An atom's number is its place in the cell, and a bonded neighbour is any atom within about 1.3 times the sum of the covalent radii, which at a saddle can be a mere contact. Energies count from the surface before the step, with any arriving gas far away. An imaginary wavenumber is from DFT's curvature along a direction that the optimiser's model gave, so its size is a lower limit. Stiff vibrations are the harmonic ones above 1300 cm⁻¹, of the atoms around the reacting bonds alone. Atoms' moments are Hirshfeld's. A slab's gap and edges are those of the whole thin slab at its k-points, surface states and underside included, so they aren't the material's own. Those points omit Γ, so they can overstate even the slab's gap, and serve only to compare states. Where a molecule has no bound empty level, its LUMO is a state of its box. The dipole is the whole cell's, and is positive where its positive end is on top.", "in_order": [{"state": "the surface before the step", "is": "a minimum", "bonded_neighbours_Å": {"W110": "O94 1.73, O111 1.85, O119 1.86, O103 1.90, O114 1.92", "O127": "W115 1.69"}, "bader_charges_e": {"W110": 3.13, "O127": -0.79}, "gap_eV": {"r²SCAN+rVV10": 2.05, "HSE06-D3(BJ)": 2.95}, "band_edges_from_the_vacuum_eV": {"r²SCAN+rVV10": {"highest_filled": -8.37, "lowest_empty": -6.32}, "HSE06-D3(BJ)": {"highest_filled": -9.12, "lowest_empty": -6.17}}, "dipole_e_Å": -0.01}, {"state": "the arriving gas", "is": "a molecule of N₂H₄", "lengths_Å": {"H131–N129": 1.02}, "stiff_vibrations_per_cm": [1304, 1337, 1673, 1687, 3441, 3454, 3547, 3553], "bonded_neighbours_Å": {"N129": "H132 1.01, H131 1.02, N130 1.43", "H131": "N129 1.02"}, "bader_charges_e": {"N129": -0.69, "H131": 0.33}, "homo_lumo_gap_eV": {"r²SCAN+rVV10": 5.77, "HSE06-D3(BJ)": 6.32}}, {"state": "the adsorbed complex", "is": "a minimum off the path, the lowest that was found with the gas whole, which may lie at another site", "energy_eV": -1.7, "lengths_Å": {"H131–N129": 1.02, "N129–W110": 2.33, "H131–W110": 2.84}, "stiff_vibrations_per_cm": [1313, 1494, 1639, 1691, 3380, 3431, 3447, 3524], "bonded_neighbours_Å": {"W110": "O94 1.76, O119 1.85, O111 1.85, O114 1.94, O103 1.95, N129 2.33", "N129": "H131 1.02, H132 1.02, N130 1.46, W110 2.33", "H131": "N129 1.02"}, "bader_charges_e": {"W110": 3.15, "N129": -0.8, "H131": 0.43, "sum over the atoms from the gas": 0.16}, "gap_eV": {"r²SCAN+rVV10": 0.8, "HSE06-D3(BJ)": 1.72}, "dipole_e_Å": 0.12}, {"state": "the path's start", "is": "a minimum", "energy_eV": -1.6, "lengths_Å": {"H131–O127": 2.2, "N129–W110": 2.35, "H131–N129": 1.02}}, {"state": "the saddle", "is": "a saddle", "lengths_Å": {"H131–O127": 1.13, "N129–W110": 2.67, "H131–N129": 1.39}, "angles_deg": {"N129–H131–O127": 172, "H131–N129–W110": 98}, "imaginary_wavenumber_per_cm": 328, "stiff_vibrations_per_cm": [1352, 1367, 1528, 1681, 3241, 3446, 3540], "bonded_neighbours_Å": {"W110": "O94 1.73, O111 1.88, O119 1.88, O103 1.89, O114 1.90", "O127": "H131 1.13, W115 1.79", "N129": "H132 1.02, N130 1.33", "H131": "O127 1.13"}, "bader_charges_e": {"W110": 3.09, "O127": -1.04, "N129": -0.6, "sum over the atoms from the gas": 0.79}, "moments_muB": {"cell": -0.01, "N130": -0.42, "N129": -0.4, "W116": 0.12, "W117": 0.12}, "gap_eV": {"r²SCAN+rVV10": 0.03, "HSE06-D3(BJ)": 0.26}, "dipole_e_Å": 0.63}, {"state": "the path's end", "is": "a minimum", "lengths_Å": {"H131–O127": 0.99, "N129–W110": 2.41, "H131–N129": 1.91}, "stiff_vibrations_per_cm": [1343, 1490, 1675, 3266, 3314, 3438, 3587], "bonded_neighbours_Å": {"W110": "O94 1.75, O103 1.89, O119 1.89, O114 1.89, O111 1.90, N129 2.41", "O127": "H131 0.99, W115 1.85", "N129": "H132 1.02, N130 1.32, W110 2.41", "H131": "O127 0.99"}, "bader_charges_e": {"W110": 3.12, "N129": -0.59, "H131": 0.62, "sum over the atoms from the gas": 0.76}, "moments_muB": {"cell": 0.0, "N129": 0.42, "N130": 0.4, "W117": -0.12, "W116": -0.12}, "gap_eV": {"r²SCAN+rVV10": 0.03, "HSE06-D3(BJ)": 0.18}, "dipole_e_Å": 0.7}]}, "structures": {"about": "Positions in Å of the reacting groups and the atoms that hold them, with the vacuum along +z. The slab is periodic in its plane, so two bonded atoms may be printed a cell apart. The minima and saddles are r²SCAN+rVV10's.", "the path's start": "O94 9.41 0.62 17.75; O103 8.30 2.37 19.63; W110 9.49 0.92 19.48; O111 10.95 2.06 19.54; O114 8.01 -0.20 20.03; W115 12.05 3.56 20.13; O119 10.60 -0.56 19.94; O127 11.71 3.44 21.79; N129 9.67 1.17 21.81; N130 8.60 0.85 22.75; H131 9.95 2.13 22.04; H132 10.46 0.61 22.11; H133 8.22 -0.05 22.45; H134 7.86 1.52 22.58", "the saddle": "O94 9.36 0.54 17.70; O103 8.30 2.34 19.65; W110 9.47 0.88 19.40; O111 10.91 2.09 19.38; O114 8.07 -0.20 20.08; W115 12.02 3.53 19.98; O119 10.65 -0.46 19.98; O127 11.47 3.26 21.67; N129 9.94 1.29 21.99; N130 8.82 1.32 22.70; H131 10.74 2.43 21.87; H132 10.46 0.44 22.18; H133 8.44 0.44 23.04; H134 8.16 2.08 22.51", "the path's end": "O94 9.36 0.61 17.72; O103 8.30 2.36 19.67; W110 9.46 0.89 19.45; O111 10.93 2.09 19.43; O114 8.03 -0.20 20.03; W115 12.04 3.54 19.93; O119 10.64 -0.50 19.91; O127 11.55 3.32 21.70; N129 9.76 1.08 21.83; N130 8.76 1.27 22.68; H131 10.90 2.61 21.90; H132 10.35 0.32 22.16; H133 8.60 0.61 23.43; H134 8.03 1.94 22.42"}, "notes_on_the_results": {"doubts": ["The single point of the lowest product has a force of 0.10 eV/Å, where the run that made its structure had 0.02.", "The program warned of the electronic state or energy of the lowest product (changed spin).", "The program warned of the lowest product in rev-vdW-DF2 (changed spin).", "The program warned of the lowest product in RPBE (changed spin).", "The program warned of the lowest product in HSE06-D3(BJ) (dispersion reference change, gap may close)."]}, "run_times": ["search for the step's paths with the learned potential PET-MAD and D3(BJ) (134 atoms): 8,196 s on 16 vCPUs (AMD EPYC).", "first guesses at the step's saddles with the learned potential PET-MAD and D3(BJ) (134 atoms): 537 s on 16 vCPUs (AMD EPYC).", "searches for saddles and their ends with a learned potential, and not DFT, 3 runs (134 atoms): 18 to 113 s each on one shared H100.", "turning groups about their bonds, with no energies: 2 s on 4 vCPUs (AMD EPYC).", "relaxations with a learned potential, and not DFT, 2 runs (134 atoms): 17 to 28 s each on one shared H100.", "checks of the proposed structures with the learned potential PET-MAD and D3(BJ), 2 runs (134 atoms): 41 to 402 s each on 8 vCPUs (AMD EPYC, Intel Xeon).", "r²SCAN+rVV10 relaxation in our DFT code, with the learned potential PET-MAD choosing the steps, 17 runs (128 to 134 atoms): 99 to 2,391 s each on 16 vCPUs (AMD EPYC, Intel Xeon).", "r²SCAN+rVV10 single point in our DFT code, with a search for lower electronic states, 22 runs (128 to 134 atoms): 284 to 1,718 s each on 16 vCPUs (AMD EPYC, AMD EPYC 9755, Intel Xeon, Intel Xeon 6975P-C).", "r²SCAN+rVV10 relaxation of a molecule in our DFT code, with the learned potential PET-MAD choosing the steps (6 atoms): 19 s on 8 vCPUs (AMD EPYC).", "r²SCAN+rVV10 single point of a molecule in our DFT code, with a search for lower electronic states (6 atoms): 15 s on 8 vCPUs (AMD EPYC).", "r²SCAN+rVV10 search for saddles and their ends in our DFT code, with the learned potential PET-MAD choosing the steps, 2 runs (134 atoms): 13,102 to 13,263 s each on 16 vCPUs (AMD EPYC).", "search for the lowest product with the learned potential PET-MAD and D3(BJ) (134 atoms): 494 s on 16 vCPUs (Intel Xeon).", "rev-vdW-DF2 single point in our DFT code, with a search for lower electronic states, 2 runs (128 to 134 atoms): 102 to 298 s each on 16 vCPUs (AMD EPYC).", "RPBE single point in our DFT code, with a search for lower electronic states, 2 runs (128 to 134 atoms): 90 to 467 s each on 16 vCPUs (AMD EPYC, Intel Xeon).", "HSE06-D3(BJ) single point in our DFT code, with a search for lower electronic states, 2 runs (128 to 134 atoms): 35 to 54 s each on one H100.", "rev-vdW-DF2 single point of a molecule in our DFT code, with a search for lower electronic states (6 atoms): 17 s on 8 vCPUs (AMD EPYC).", "RPBE single point of a molecule in our DFT code, with a search for lower electronic states (6 atoms): 12 s on 8 vCPUs (AMD EPYC).", "HSE06-D3(BJ) single point of a molecule in our DFT code, with a search for lower electronic states (6 atoms): 21 s on 8 vCPUs (AMD EPYC).", "rev-vdW-DF2 single points on 3 structures in our DFT code, with a search for lower electronic states (134 atoms): 2,694 s on 16 vCPUs (Intel Xeon).", "RPBE single points on 3 structures in our DFT code, with a search for lower electronic states (134 atoms): 897 s on 16 vCPUs (AMD EPYC).", "HSE06-D3(BJ) single points on 3 structures in our DFT code, with a search for lower electronic states (134 atoms): 157 s on one H100.", "r²SCAN+rVV10 force constants by finite differences in our DFT code, 4 runs (128 to 134 atoms): 1,075 to 12,279 s each on 16 vCPUs (AMD EPYC, Intel Xeon).", "r²SCAN+rVV10 force constants by finite differences in our DFT code (6 atoms): 100 s on 8 vCPUs (AMD EPYC)."]}